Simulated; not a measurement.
{"formula": "Ba2Pt3IrO12", "space_group": "C2/m", "property": "Bader charges", "method": {"name": "r²SCAN, with Bader's analysis of the density", "program": "our DFT code", "known_error": "In our tests on over 100 crystals, our DFT code's and VASP's mean charges of an element differed by 0.01 e in the median, and by about 0.3 e at most, in perchlorates, where our DFT code's match a calculation with all the electrons."}, "notes": ["A Bader charge is not an oxidation state: in a salt it's usually smaller, and in an alloy it also counts how the atoms share the space.", "Our own script averages the atoms' charges, and gives any maximum of the density on a bond between two like atoms of a non-metal or metalloid to those atoms.", "Electrons between the atoms, as in an electride, count as an atom's unless the density has a maximum there.", "The values leave out spin–orbit coupling.", "The remaining notes are on the crystal's structure and ground state.", "Without a U, r²SCAN can turn an insulating oxide or halide with moments into a metal.", "r²SCAN can give a metal moments that are too large, or that the real one lacks, and can choose the wrong order."], "caution": "The crystal's structure or ground state is in some doubt; see the notes after the results.", "values": {"mean_charges_e": {"Ba": 1.71, "Pt": 1.82, "Ir": 2.22, "O": -0.92}, "mean_basin_volumes_Å3": {"Ba": 26.5, "Pt": 12.0, "Ir": 11.0, "O": 12.2}}, "structure": {"cell": {"a": 12.125, "b": 7.01, "c": 7.044, "beta": 124.74}, "sites": [["Ba", "4i", 0.38, 0, 0.6271], ["Pt", "2a", 0, 0, 0], ["Pt", "4e", 0.25, 0.25, 0], ["Ir", "2c", 0, 0, 0.5], ["O", "4i", 0.0819, 0, 0.3399], ["O", "4i", 0.3321, 0, 0.039], ["O", "8j", 0.1096, 0.2181, 0.6722], ["O", "8j", 0.1378, 0.1976, 0.1152]], "relaxed_in": "r²SCAN", "starting_structure": "a calculated one from the Alexandria database"}, "ground_state": {"method": "r²SCAN", "program": "our DFT code", "energy_above_hull_meV_per_atom": 46, "magnetic_order": "ferromagnetic", "kind_of_order_is_decided_in_this_method": false}, "notes_on_the_results": {"notes": ["The remaining notes are on the crystal's structure and ground state.", "The crystal's relaxation began in space group R-3m with 18 atoms in the primitive cell, and didn't keep that symmetry.", "The magnetic order is undecided, since the lowest states are too close to rank with confidence.", "Spin–orbit coupling takes the ground state's density of states at the Fermi level from 0.26 to 0.40 per eV per atom."]}, "run_times": {"this_property": ["Our DFT code, r²SCAN single point with Bader charges (18 atoms, 392 k-points, spin-polarised): 70 s on 16 vCPUs (AMD EPYC)."]}}